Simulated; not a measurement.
{"formula": "CaGeO3", "space_group": "P-1", "property": "electric field gradients and quadrupole couplings", "method": {"name": "r²SCAN", "program": "dft", "known_error": "In our tests on 74 crystals, 83 quadrupole couplings of various elements lay typically 10% from the measured ones, and within 25% four times in five, though small ones can be far off."}, "notes": ["The gradients are for atoms at rest. Vzz is the tensor's principal value of largest size. A coupling is the size of eQVzz/h, for the isotope's tabulated quadrupole moment Q (Stone, IAEA, INDC(NDS)-0833, 2021). A site's number counts its element's sites in the structure's order.", "The remaining notes are on the crystal's structure and ground state.", "A crystal with this formula and space group has been made, but this one began from another, predicted structure, and needn't have the same arrangement of atoms.", "The gap in r²SCAN is typically 20 to 30% too narrow, by our tests."], "caution": "Some of these results are doubtful; see the notes after them.", "structure": {"cell": {"a": 6.835, "b": 6.846, "c": 9.399, "alpha": 84.84, "beta": 70.65, "gamma": 77.32}, "sites": [["Ca", "2i", 0.0652, 0.4325, 0.1678], ["Ca", "2i", 0.2436, 0.2746, 0.4924], ["Ca", "2i", 0.2821, 0.8932, 0.8681], ["Ge", "2i", 0.1505, 0.9091, 0.2162], ["Ge", "2i", 0.2781, 0.7748, 0.4965], ["Ge", "2i", 0.4786, 0.4427, 0.8093], ["O", "2i", 0.0288, 0.2451, 0.7408], ["O", "2i", 0.0905, 0.1015, 0.0964], ["O", "2i", 0.0947, 0.6247, 0.5651], ["O", "2i", 0.1984, 0.9793, 0.3776], ["O", "2i", 0.2246, 0.5455, 0.9171], ["O", "2i", 0.3617, 0.8837, 0.6165], ["O", "2i", 0.3737, 0.3717, 0.2286], ["O", "2i", 0.4096, 0.7788, 0.104], ["O", "2i", 0.4803, 0.358, 0.634]], "relaxed_in": "r²SCAN", "starting_structure": "a calculated one from the Alexandria database"}, "values": {"sites": {"Ca1": {"Vzz_1e21_V_per_m2": -2.24, "asymmetry": 0.62, "isotope": "43Ca", "quadrupole_coupling_size_MHz": 2.21, "highest_NQR_line_MHz": 0.454}, "Ca2": {"Vzz_1e21_V_per_m2": -3.12, "asymmetry": 0.6, "isotope": "43Ca", "quadrupole_coupling_size_MHz": 3.08, "highest_NQR_line_MHz": 0.634}, "Ca3": {"Vzz_1e21_V_per_m2": -3.91, "asymmetry": 0.83, "isotope": "43Ca", "quadrupole_coupling_size_MHz": 3.85, "highest_NQR_line_MHz": 0.766}, "Ge1": {"Vzz_1e21_V_per_m2": 9.66, "asymmetry": 0.65, "isotope": "73Ge", "quadrupole_coupling_size_MHz": 45.8, "highest_NQR_line_MHz": 7.36}, "Ge2": {"Vzz_1e21_V_per_m2": -11.8, "asymmetry": 0.82, "isotope": "73Ge", "quadrupole_coupling_size_MHz": 55.8, "highest_NQR_line_MHz": 8.77}, "Ge3": {"Vzz_1e21_V_per_m2": 8.08, "asymmetry": 0.6, "isotope": "73Ge", "quadrupole_coupling_size_MHz": 38.3, "highest_NQR_line_MHz": 6.19}, "O1": {"Vzz_1e21_V_per_m2": 9.42, "asymmetry": 0.04, "Vzz_axis": "towards a neighbouring Ge", "isotope": "17O", "quadrupole_coupling_size_MHz": 5.83, "highest_NQR_line_MHz": 1.75}, "O2": {"Vzz_1e21_V_per_m2": 8.93, "asymmetry": 0.18, "Vzz_axis": "towards a neighbouring Ge", "isotope": "17O", "quadrupole_coupling_size_MHz": 5.53, "highest_NQR_line_MHz": 1.65}, "O3": {"Vzz_1e21_V_per_m2": 9.84, "asymmetry": 0.04, "Vzz_axis": "towards a neighbouring Ge", "isotope": "17O", "quadrupole_coupling_size_MHz": 6.09, "highest_NQR_line_MHz": 1.83}, "O4": {"Vzz_1e21_V_per_m2": -9.78, "asymmetry": 0.95, "Vzz_axis": "at 88° to its shortest bond (to Ge)", "isotope": "17O", "quadrupole_coupling_size_MHz": 6.05, "highest_NQR_line_MHz": 1.61}, "O5": {"Vzz_1e21_V_per_m2": 9.01, "asymmetry": 0.12, "Vzz_axis": "towards a neighbouring Ge", "isotope": "17O", "quadrupole_coupling_size_MHz": 5.58, "highest_NQR_line_MHz": 1.67}, "O6": {"Vzz_1e21_V_per_m2": 9.48, "asymmetry": 0.13, "Vzz_axis": "towards a neighbouring Ge", "isotope": "17O", "quadrupole_coupling_size_MHz": 5.87, "highest_NQR_line_MHz": 1.75}, "O7": {"Vzz_1e21_V_per_m2": 9.41, "asymmetry": 0.12, "Vzz_axis": "towards a neighbouring Ge", "isotope": "17O", "quadrupole_coupling_size_MHz": 5.83, "highest_NQR_line_MHz": 1.74}, "O8": {"Vzz_1e21_V_per_m2": 8.86, "asymmetry": 0.96, "Vzz_axis": "at 28° to its shortest bond (to Ge)", "isotope": "17O", "quadrupole_coupling_size_MHz": 5.49, "highest_NQR_line_MHz": 1.46}, "O9": {"Vzz_1e21_V_per_m2": 9.56, "asymmetry": 0.91, "Vzz_axis": "at 28° to its shortest bond (to Ge)", "isotope": "17O", "quadrupole_coupling_size_MHz": 5.92, "highest_NQR_line_MHz": 1.59}}}, "ground_state": {"method": "r²SCAN", "program": "dft", "energy_above_hull_meV_per_atom": 21, "magnetic_order": "none"}, "notes_on_the_results": {"notes": ["By Löwdin's projections, O3's p orbital along the axis of Vzz holds 1.53 electrons, and the two across it 1.77 each on average; O4's p orbital along the axis of Vzz holds 1.84 electrons, and the two across it 1.61 each on average; O9's p orbital along the axis of Vzz holds 1.52 electrons, and the two across it 1.77 each on average. These counts move charge from anions to cations, so they compare only between sites with like neighbours, and to about 0.03 electron. In our tests such counts followed large changes of a gradient, but not always those of about 10%.", "Where the asymmetry is near 1, Vzz's sign and axis say little.", "The remaining notes are on the crystal's structure and ground state.", "The crystal lies 21 meV per atom above another structure of this formula, one from the Materials Project in space group I4_1/a."]}, "run_times": {"this_property": ["r²SCAN single point with electric field gradients (30 atoms, 120 k-points): 20 s on 16 vCPUs (AMD EPYC).", "r²SCAN single point (30 atoms, 120 k-points): 33 s on 16 vCPUs (AMD EPYC).", "Together these used 14 vCPU-minutes."]}}